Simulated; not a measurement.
{"molecule": "FeCl2(CO)4", "what": "The cross section and rate for the ionisation of tetracarbonyldichloroiron by electrons, with its polarisability, in the gas", "formula": "C4Cl2FeO4", "ligands": {"CO": "carbonyl"}, "about": "Each species is calculated as one molecule in vacuum, in its lowest form found. Molecules are chosen to fill series, and some have never been made.", "series": ["The ions of MCl2(CO)4, in the gas", "The ions of Fe(CO)4X2, in the gas", "The ions of FeClₙ(CO)4, in the gas", "The ions of FeCl2(CO)ₙ, in the gas"], "method": {"structure": "The lowest form found of the neutral, a singlet, from starts that the learned potential OrbMol-v2 proposed. It was relaxed in ωB97X-D3(BJ), in PySCF.", "cross_section": "The binary-encounter-Bethe (BEB) model of Kim and Rudd (Phys. Rev. A 50, 3954), a formula with no fitted constant, on the binding and kinetic energies of Hartree–Fock orbitals from PySCF 2.15.1. Those are in def2-TZVP. The level with the largest share (55%) of the orbital that ωB97X-D3(BJ)'s ion lacks is moved to ωB97M-V's vertical ionisation energy, as is any that lies above that, and the others keep Hartree–Fock's energies, which are often too deep. The rates depend strongly on those levels, so they're rougher than the peak. It's the total over all the ions that a collision gives, but leaves out excitation followed by autoionisation. Orbitals of like energies are listed together. Atoms beyond Ne have that basis uncontracted, and SBKJC core potentials, after Huo and Kim (Chem. Phys. Lett. 319, 576). Ionisation from those cores is left out.", "on_G₀W₀'s_levels": "The same sum, on ωB97X-D3(BJ)'s orbitals in that basis, with their binding energies from PySCF's G₀W₀ (density-fitted, by analytic continuation), and with no level moved. Each estimates a band of the photoelectron spectrum, without spin–orbit coupling, though beyond about 20 eV a real band often breaks up into satellites. Levels that DFT puts deeper than 40 eV only keep DFT's energies, and are marked so. A level's make-up is Löwdin's, in the free atoms' orbitals.", "dipole_and_polarisability": "ωB97M-V without its VV10 term, in PySCF, with all electrons in x2c-TZVPPall and diffuse functions. The polarisability is the electronic part alone, from the dipole in small static fields."}, "checks_against_measurements": ["On 1 measured peak cross section of a transition metal's compound, BEB on Hartree–Fock's levels is off by 0.30 Å² (2.0%), but that is too few to judge. BEB on G₀W₀'s levels is off by 9.7%.", "The rates, and the cross sections away from the peak, aren't checked.", "On 23 measured first photoelectron bands of transition metals' compounds (mostly closed shells), G₀W₀ is off by a mean of 0.25 eV (2.6%) and at most 0.7 eV, which passes the limit of 5% that was set beforehand. Their deeper levels aren't checked.", "On 16 measured polarisabilities (of hydrides, halides, three metallocenes and OsO4), ωB97M-V is off by a mean of 0.31 Å³ (3.6%), which passes the limit of 6% that was set beforehand, as do its trends. It had no case like this one, so this counts as unchecked."], "vertical_ionisation_energy_eV": {"ωB97M-V": 9.23, "PBE0-D3(BJ)": 8.97, "r²SCAN-D4": 8.86, "B2GP-PLYP-D3(BJ)": 9.09}, "Hartree–Fock_orbitals_[binding_eV,kinetic_eV,electrons]": [[11.4, 24.6, 4], [11.4, 39.9, 4], [12.4, 25.2, 2], [12.7, 32.8, 2], [15.1, 160.7, 2], [16.1, 163.4, 4, "moved to the ionisation energy"], [18.1, 53.2, 4], [18.2, 59.0, 2], [18.8, 54.7, 6], [19.2, 60.5, 4], [19.4, 49.3, 4], [19.6, 57.6, 2], [21.0, 52.5, 2], [23.3, 71.7, 6], [24.0, 59.4, 2], [28.0, 14.9, 4], [42.9, 78.7, 8], [76.1, 104.1, 6], [116.6, 56.4, 2], [310.9, 436.1, 8], [563.8, 794.4, 8]], "BEB_cross_section_Å²": {"10 eV": 0.0688, "12 eV": 0.499, "15 eV": 2.37, "20 eV": 5.4, "30 eV": 11.3, "50 eV": 17.0, "70 eV": 18.9, "100 eV": 19.2, "200 eV": 16.4, "500 eV": 10.3, "1000 eV": 6.41}, "its_peak": {"eV": 90, "Å²": 19.3}, "BEB_rate_coefficient_for_Maxwellian_electrons_m³_per_s": {"kT = 2 eV": {"value": 3.5e-16, "with_the_methods'_highest_and_lowest_ionisation_energies": [3.5e-16, 3.8e-16]}, "kT = 3 eV": {"value": 3e-15, "with_the_methods'_highest_and_lowest_ionisation_energies": [3e-15, 3.2e-15]}, "kT = 5 eV": {"value": 2.1e-14, "with_the_methods'_highest_and_lowest_ionisation_energies": [2.1e-14, 2.1e-14]}, "kT = 10 eV": {"value": 1.1e-13, "with_the_methods'_highest_and_lowest_ionisation_energies": [1.1e-13, 1.2e-13]}}, "on_G₀W₀'s_levels": {"G₀W₀_levels_[binding_eV,kinetic_eV,electrons,make-up]": [[9.5, 82.5, 4, "71% Cl 3p, 29% Fe 3d"], [10.6, 25.5, 4, "96% Cl 3p"], [10.7, 150.2, 2, "79% Fe 3d"], [11.4, 26.4, 2, "89% Cl 3p"], [11.4, 117.8, 4, "62% Fe 3d, 26% Cl 3p"], [12.1, 51.5, 2, "70% Cl 3p, 25% Fe 3d"], [15.9, 52.9, 4, "34% C 2s, 32% O 2p"], [16.1, 73.5, 2, "31% Fe 3d, 30% C 2s"], [17.5, 55.9, 10, "67% O 2p, 28% C 2p"], [17.8, 53.0, 6, "57% O 2p, 34% C 2p"], [18.2, 58.8, 2, "47% O 2p"], [20.3, 71.9, 6, "55% O 2p, 20% O 2s"], [20.7, 56.7, 2, "29% C 2s, 26% O 2p"], [23.6, 15.2, 4, "90% Cl 3s"], [36.6, 79.9, 8, "57% O 2s"], [65.2, 103.8, 6, "99% Fe 3p", "DFT's"], [100.5, 56.2, 2, "96% Fe 3s", "DFT's"], [284.4, 435.3, 8, "99% C 1s", "DFT's"], [526.8, 793.7, 8, "100% O 1s", "DFT's"]], "BEB_cross_section_Å²": {"10 eV": 0.0783, "12 eV": 0.922, "15 eV": 3.0, "20 eV": 6.65, "30 eV": 13.4, "50 eV": 19.6, "70 eV": 21.5, "100 eV": 21.8, "200 eV": 18.4, "500 eV": 11.5, "1000 eV": 7.15}, "its_peak": {"eV": 88, "Å²": 21.9}, "BEB_rate_coefficient_for_Maxwellian_electrons_m³_per_s": {"kT = 2 eV": 4.9e-16, "kT = 3 eV": 3.9e-15, "kT = 5 eV": 2.5e-14, "kT = 10 eV": 1.4e-13}, "agreement": "Its first level, at 9.47 eV, is 2% above ωB97M-V's vertical ionisation energy without its spin–orbit shift. Its peak is 14% above that on Hartree–Fock's levels, and its rate at kT = 3 eV is 31% above theirs."}, "in_ωB97M-V": {"dipole_moment_D": 0.0, "mean_polarisability_Å³": 16.5}, "atoms_in_ωB97X-D3(BJ)_Å": "Fe 0.000 0.000 0.000; Cl -0.448 -0.092 2.225; Cl 0.449 0.090 -2.225; C 0.326 -1.849 -0.012; O 0.522 -2.955 -0.019; C 1.811 0.316 0.378; O 2.895 0.504 0.605; C -1.811 -0.317 -0.378; O -2.894 -0.510 -0.604; C -0.324 1.849 0.012; O -0.517 2.956 0.020", "run_times": ["ωB97X-D3(BJ) relaxations of a neutral species, with its vibrations, and its single points in four functionals and with spin–orbit coupling, and its ions at that structure, its Hartree–Fock orbitals and its dipole in small fields, in PySCF (11 atoms): 5,180 s on 8 vCPUs (AMD EPYC).", "ωB97X-D3(BJ) single points of a neutral and its cation, with the neutral's Hartree–Fock orbitals and G0W0 levels, in PySCF (11 atoms): 299 s on 8 vCPUs (Intel Xeon)."]}